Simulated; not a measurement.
{"formula": "Y2Ag3BiS6", "space_group": "C2/m", "property": "large polarons", "method": {"name": "r²SCAN, by Fröhlich's model and Feynman's solution of it, from the band masses, the Born charges and the vibrations at Γ", "program": "dft", "known_error": "In our tests on six simple semiconductors and halides, the electrons' coupling lay within 20% of the value that follows from measurements in five (listed by Devreese, arXiv:cond-mat/0004497) and was half of it in CuCl (whose measured phonon we took from memory), and holes, edges of d or f bands and compounds of Pb, Bi or Po weren't tested."}, "notes": ["Spin–orbit coupling is left out. Where an edge is made of the levels of Bi, other than s levels, it can change that carrier's mass severalfold, and the other values change with the mass.", "Masses are in electron masses, at the polar phonons' energy from each band edge, and α is the Fröhlich coupling. The model leaves out short-range forces, which can trap a carrier whatever its α.", "Here k is in the reciprocal vectors of the cell that is given.", "The remaining notes are on the crystal's structure and ground state.", "r²SCAN puts Cu's and Ag's filled d levels too high, so such a compound's gap is typically 0.6 to 1.1 eV too narrow, and can close.", "With spin–orbit coupling a gap in r²SCAN is usually too narrow, so it needn't be nearer the real one than the gap without."], "caution": "Some of these results are doubtful; see the notes after them.", "values": {"electron_frohlich_coupling": null, "electron_polaron_binding_meV": null, "electron_polaron_mass_m_e": null, "hole_frohlich_coupling": 1.32, "hole_polaron_binding_meV": 36, "hole_polaron_mass_m_e": 0.5, "mean_longitudinal_polar_phonon_meV": 27}, "structure": {"cell": {"a": 17.015, "b": 4.011, "c": 7.764, "beta": 100.13}, "sites": [["Ag", "2a", 0, 0, 0], ["Ag", "4i", 0.3302, 0, 0.6794], ["Y", "4i", 0.3328, 0, 0.1698], ["Bi", "2c", 0, 0, 0.5], ["S", "4i", 0.1672, 0, 0.5866], ["S", "4i", 0.1691, 0, 0.0744], ["S", "4i", 0.4981, 0, 0.2437]], "relaxed_in": "r²SCAN", "starting_structure": "a calculated one from the Alexandria database"}, "ground_state": {"method": "r²SCAN", "program": "dft", "energy_above_hull_meV_per_atom": 29, "magnetic_order": "none"}, "notes_on_the_results": {"notes": ["ε∞ is 8.95 and ε₀ is 36.2, and 1/ε∞ − 1/ε₀, as a mean over directions, is 0.0833. The longitudinal polar modes that screen most lie between 10 and 35 meV. One mean stands for them only roughly.", "Electrons, at the zone-boundary point k = (0, 0, 0.5): the conductivity mass is 0.43, and α uses ⟨√m⟩² = 0.61. Summed over the polar modes, α is 1.50, and with a mean phonon of 27 meV the length √(ħ/2mω) is 15.2 Å. The polaron is bound by 41.4 meV, and its mass is 0.63. With the band's anisotropy, the coupling is taken to add to the polaron's mass as α = 1.98 would in a round band. By direction and band, the masses run from about 0.20 to 4.1 or more, so one mass stands for them only roughly. None of these numbers for the electrons counts as a value, since in r²SCAN another valley at the zone-boundary point k = (1, 0, −0.5), or a flat stretch of the band, lies within 0.05 eV of their edge, and the model leaves that out.", "Holes, at a point near k = (0.93, 0.2, −0.49): the conductivity mass is 0.36, and α uses ⟨√m⟩² = 0.46. Summed over the polar modes, α is 1.32, and with a mean phonon of 27 meV the length √(ħ/2mω) is 17.6 Å. The polaron is bound by 35.8 meV, and its mass is 0.50. With the band's anisotropy, the coupling is taken to add to the polaron's mass as α = 1.75 would in a round band. By direction and band, the masses run from about 0.22 to 4.0 or more, so one mass stands for them only roughly."]}, "run_times": {"this_property": ["r²SCAN DFPT Γ-point phonons, permittivity and Born charges with their ground state (12 atoms, 60 k-points, further k-points of its own for the field's response): 3.8 min on 16 vCPUs (Intel Xeon).", "r²SCAN single point with band energies, 2 runs (12 atoms, 36 k-points): 9 s (bands at 105 k-points) and 10 s (bands at 392 k-points) on 16 vCPUs.", "r²SCAN single point with band energies, 2 runs (12 atoms, 36 k-points, bands at 5 k-points): 10 s each on 4 vCPUs (Intel Xeon).", "Together these used 67 vCPU-minutes."]}}